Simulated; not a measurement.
{"formula": "NiCo2O6", "space_group": "Cmce", "property": "band gap", "method": {"name": "HSE06, without phonons or spin–orbit coupling", "program": "dft", "known_error": "In our tests on 44 magnetic insulators of 3d metals, HSE06 missed the measured gap, mostly an edge of absorption, by 0.7 eV on average, and was usually too wide."}, "notes": ["If this gap lies between the filled and the empty d levels of Ni, HSE06 may overstate it, since in pyrite it sets such levels over 1 eV farther apart than GW does (Zhang and Jiang, 2021, Front. Chem. 9, 747972).", "HSE06's band edges were sought on its k-mesh, at points where the ground state's bands lie at or near their edges, and where its own levels pointed to a narrower gap. So a place that symmetry doesn't fix is usually taken from those bands, and is only rough.", "Coordinates of k are in the reciprocal axes of the conventional cell.", "The remaining notes are on the crystal's structure and ground state.", "r²SCAN+U+rVV10 can choose the wrong magnetic order, or give one to a crystal that really has none."], "values": {"band_gap_eV": 2.15, "gap_type": "indirect", "valence_top_at": "near k = (0, 0.4, 0)", "conduction_bottom_at": "near k = (1, 0.32, 0)", "least_direct_gap_eV": 2.37, "least_direct_gap_at": "near k = (0.01, 0.48, 0.02)", "sizes_of_the_largest_moments_within_atomic_spheres_μB": {"Co": 1.01}}, "structure": {"cell": {"a": 8.4, "b": 4.828, "c": 8.818}, "sites": [["Ni", "4a", 0, 0, 0], ["Co", "8d", 0.3334, 0, 0], ["O", "8f", 0, 0.1674, 0.3944], ["O", "16g", 0.166, 0.1657, 0.1057]], "relaxed_in": "r²SCAN+U+rVV10 (U = 2.4 eV on Ni and 2.3 eV on Co)", "starting_structure": "a calculated one from the Materials Project"}, "ground_state": {"method": "r²SCAN+U+rVV10", "program": "dft", "energy_above_hull_meV_per_atom": 188, "band_gap_eV": 1.24, "magnetic_order": "antiferromagnetic"}, "run_times": {"this_property": ["HSE06 single point with band energies (18 atoms, 75 k-points, bands at 8 k-points, spin-polarised): 2.5 min on 16 vCPUs (AMD EPYC)."]}}